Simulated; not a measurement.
{"formula": "Li6ZnO4", "space_group": "P4_2/nmc", "property": "infrared spectrum", "method": {"name": "r²SCAN, from the harmonic vibrations at Γ and the Born charges", "program": "dft", "known_error": "In our tests of r²SCAN on 200 measured infrared and Raman lines of 41 crystals, half of the frequencies were within 1.6% and nine in ten within 7%, soft ones worst, but no intensity was compared with a measurement."}, "notes": ["By symmetry, the optical modes are 4A1g + 6B1g + 2B2g + 9Eg, seen in Raman spectra alone; 5A2u + 8Eu, seen in infrared spectra alone; and 2A1u + 3A2g + 3B1u + 4B2u, seen in neither.", "Only a few kinds of bond are examined in naming a mode's motion, so it may also stretch others.", "The lines are at their harmonic, transverse frequencies. Stability away from Γ wasn't calculated. Intensities are areas, averaged over directions and for a mole of the formula as it's written. A relative one has the largest as 100, and is null where symmetry forbids the line. Brackets give the direction of the field that is absorbed. Only the main shares of the kinetic energy are given.", "The remaining notes are on the crystal's structure and ground state.", "The gap in r²SCAN is typically 20 to 30% too narrow, by our tests."], "caution": "Some of these results are doubtful; see the notes after them.", "structure": {"origin_choice": 2, "cell": {"a": 6.486, "c": 4.621}, "sites": [["Li", "4d", 0.25, 0.25, 0.2063], ["Li", "8f", 0.532, 0.468, 0.25], ["Zn", "2a", 0.75, 0.25, 0.75], ["O", "8g", 0.25, 0.0134, 0.4669]], "relaxed_in": "r²SCAN", "starting_structure": "a calculated one from the Materials Project"}, "values": {"infrared_active_lines": 13, "strongest_line_cm-1": 462, "its_intensity_km_per_mol": 1455, "total_intensity_km_per_mol": 4989, "highest_polar_longitudinal_frequency_cm-1": 741, "lines": [{"frequency_cm-1": 137, "symmetry": "B1g", "relative_intensity": null, "raman_active": true, "kinetic_energy": "Zn 95%"}, {"frequency_cm-1": 166, "symmetry": "Eg", "relative_intensity": null, "raman_active": true, "kinetic_energy": "Zn 83%"}, {"frequency_cm-1": 194, "symmetry": "A2u (∥ c)", "relative_intensity": 2, "raman_active": false, "kinetic_energy": "Zn 59%, O 25%, Li 16%"}, {"frequency_cm-1": 213, "symmetry": "Eu (⊥ c)", "relative_intensity": 22, "raman_active": false, "kinetic_energy": "O 37%, Zn 33%, Li 30%"}, {"frequency_cm-1": 214, "symmetry": "B1u", "relative_intensity": null, "raman_active": false, "kinetic_energy": "O 53%, Li 47%"}, {"frequency_cm-1": 239, "symmetry": "A1u", "relative_intensity": null, "raman_active": false, "kinetic_energy": "O 73%, Li 27%"}, {"frequency_cm-1": 239, "symmetry": "Eu (⊥ c)", "relative_intensity": 5, "raman_active": false, "kinetic_energy": "Li 82%"}, {"frequency_cm-1": 268, "symmetry": "A1g", "relative_intensity": null, "raman_active": true, "kinetic_energy": "O 50%, Li 50%"}, {"frequency_cm-1": 270, "symmetry": "Eg", "relative_intensity": null, "raman_active": true, "kinetic_energy": "Li 66%, O 34%"}, {"frequency_cm-1": 280, "symmetry": "B2g", "relative_intensity": null, "raman_active": true, "kinetic_energy": "Li 85%, O 15%", "motion": "stretches Li–O"}, {"frequency_cm-1": 293, "symmetry": "A2g", "relative_intensity": null, "raman_active": false, "kinetic_energy": "O 77%, Li 23%", "motion": "stretches Li–O"}, {"frequency_cm-1": 294, "symmetry": "B1u", "relative_intensity": null, "raman_active": false, "kinetic_energy": "Li 62%, O 38%"}, {"frequency_cm-1": 302, "symmetry": "A2u (∥ c)", "relative_intensity": 11, "raman_active": false, "kinetic_energy": "Li 94%", "motion": "stretches Li–O"}, {"frequency_cm-1": 311, "symmetry": "Eu (⊥ c)", "relative_intensity": 9, "raman_active": false, "kinetic_energy": "O 80%, Li 18%"}, {"frequency_cm-1": 318, "symmetry": "Eg", "relative_intensity": null, "raman_active": true, "kinetic_energy": "O 64%, Li 34%"}, {"frequency_cm-1": 345, "symmetry": "Eg", "relative_intensity": null, "raman_active": true, "kinetic_energy": "Li 87%"}, {"frequency_cm-1": 373, "symmetry": "B1g", "relative_intensity": null, "raman_active": true, "kinetic_energy": "O 92%"}, {"frequency_cm-1": 379, "symmetry": "A1u", "relative_intensity": null, "raman_active": false, "kinetic_energy": "Li 73%, O 27%", "motion": "stretches Li–O"}, {"frequency_cm-1": 400, "symmetry": "A1g", "relative_intensity": null, "raman_active": true, "kinetic_energy": "Li 98%", "motion": "stretches Li–O"}, {"frequency_cm-1": 401, "symmetry": "A2u (∥ c)", "relative_intensity": 14, "raman_active": false, "kinetic_energy": "Li 57%, O 42%"}, {"frequency_cm-1": 404, "symmetry": "Eg", "relative_intensity": null, "raman_active": true, "kinetic_energy": "O 74%, Li 26%"}, {"frequency_cm-1": 404, "symmetry": "Eu (⊥ c)", "relative_intensity": 10, "raman_active": false, "kinetic_energy": "Li 78%, O 16%", "motion": "stretches Li–O"}, {"frequency_cm-1": 404, "symmetry": "B2u", "relative_intensity": null, "raman_active": false, "kinetic_energy": "O 71%, Li 29%"}, {"frequency_cm-1": 409, "symmetry": "A2g", "relative_intensity": null, "raman_active": false, "kinetic_energy": "Li 77%, O 23%"}, {"frequency_cm-1": 433, "symmetry": "A1g", "relative_intensity": null, "raman_active": true, "kinetic_energy": "O 53%, Li 47%", "motion": "stretches Li–O"}, {"frequency_cm-1": 442, "symmetry": "B1g", "relative_intensity": null, "raman_active": true, "kinetic_energy": "Li 87%"}, {"frequency_cm-1": 458, "symmetry": "B2g", "relative_intensity": null, "raman_active": true, "kinetic_energy": "O 85%, Li 15%"}, {"frequency_cm-1": 462, "symmetry": "Eu (⊥ c)", "relative_intensity": 100, "raman_active": false, "kinetic_energy": "Li 62%, O 38%", "motion": "stretches Li–O"}, {"frequency_cm-1": 470, "symmetry": "Eu (⊥ c)", "relative_intensity": 32, "raman_active": false, "kinetic_energy": "Li 63%, O 36%"}, {"frequency_cm-1": 477, "symmetry": "B2u", "relative_intensity": null, "raman_active": false, "kinetic_energy": "O 56%, Li 44%"}, {"frequency_cm-1": 482, "symmetry": "Eg", "relative_intensity": null, "raman_active": true, "kinetic_energy": "O 75%, Li 17%", "motion": "stretches Zn–O"}, {"frequency_cm-1": 482, "symmetry": "B1g", "relative_intensity": null, "raman_active": true, "kinetic_energy": "O 85%", "motion": "stretches Zn–O and Li–O"}, {"frequency_cm-1": 505, "symmetry": "B1u", "relative_intensity": null, "raman_active": false, "kinetic_energy": "Li 91%", "motion": "stretches Li–O"}, {"frequency_cm-1": 506, "symmetry": "A2u (∥ c)", "relative_intensity": 83, "raman_active": false, "kinetic_energy": "O 50%, Li 49%", "motion": "stretches Li–O"}, {"frequency_cm-1": 525, "symmetry": "Eu (⊥ c)", "relative_intensity": 46, "raman_active": false, "kinetic_energy": "O 49%, Li 45%"}, {"frequency_cm-1": 527, "symmetry": "Eg", "relative_intensity": null, "raman_active": true, "kinetic_energy": "Li 87%", "motion": "stretches Li–O"}, {"frequency_cm-1": 575, "symmetry": "A2g", "relative_intensity": null, "raman_active": false, "kinetic_energy": "Li 99%", "motion": "stretches Li–O"}, {"frequency_cm-1": 583, "symmetry": "Eg", "relative_intensity": null, "raman_active": true, "kinetic_energy": "Li 91%", "motion": "stretches Li–O"}, {"frequency_cm-1": 590, "symmetry": "B2u", "relative_intensity": null, "raman_active": false, "kinetic_energy": "Li 63%, O 37%"}, {"frequency_cm-1": 595, "symmetry": "B1g", "relative_intensity": null, "raman_active": true, "kinetic_energy": "Li 94%", "motion": "stretches Li–O"}, {"frequency_cm-1": 596, "symmetry": "A1g", "relative_intensity": null, "raman_active": true, "kinetic_energy": "O 95%", "motion": "stretches Zn–O and Li–O"}, {"frequency_cm-1": 664, "symmetry": "Eg", "relative_intensity": null, "raman_active": true, "kinetic_energy": "Li 89%", "motion": "stretches Li–O"}, {"frequency_cm-1": 671, "symmetry": "A2u (∥ c)", "relative_intensity": 0, "raman_active": false, "kinetic_energy": "Li 59%, O 40%"}, {"frequency_cm-1": 694, "symmetry": "B2u", "relative_intensity": null, "raman_active": false, "kinetic_energy": "Li 64%, O 36%", "motion": "stretches Li–O"}, {"frequency_cm-1": 694, "symmetry": "B1g", "relative_intensity": null, "raman_active": true, "kinetic_energy": "Li 99%", "motion": "stretches Li–O"}, {"frequency_cm-1": 696, "symmetry": "Eu (⊥ c)", "relative_intensity": 9, "raman_active": false, "kinetic_energy": "Li 98%", "motion": "stretches Li–O"}]}, "ground_state": {"method": "r²SCAN", "program": "dft", "energy_above_hull_meV_per_atom": 0, "magnetic_order": "none"}, "notes_on_the_results": {"notes": ["The second strongest line, at 506 cm⁻¹, is 83% as strong as the strongest, so a small error could make them change places.", "The Born charges, as means over directions and each element's atoms, are 0.95 for Li, 1.77 for Zn and −1.86 for O."]}, "run_times": {"this_property": ["r²SCAN DFPT Γ-point phonons, permittivity and Born charges with their ground state (22 atoms, 48 k-points, further k-points of its own for the field's response): 44 s on 4 vCPUs (AMD EPYC 9R45)."]}}